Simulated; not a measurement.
{"property": "hyperfine couplings of a paramagnetic defect, as ESR and ENDOR would see them", "host": "wurtzite AlN", "formula": "AlN", "defect": "Si on a site of Al next to a vacancy of Al", "symbol": "Si_Al–v_Al", "charge": 0, "spin_S": "1", "method": "Every coupling is calculated by DFT, and not measured, in the plane-wave PAW program VASP 6.6.1 (a patched build), with the tensors as in Szász, Hornos, Marsman and Gali (Phys. Rev. B 88, 075202). Each is under its method's name: the screened hybrid HSE06; DD-PBE0, an unscreened hybrid with a share of 1/ε∞ = 0.236 of exact exchange (with ε∞ from r²SCAN in our DFT code); the meta-GGA r²SCAN; or the GGA PBEsol. With less exact exchange a trapped carrier tends to spread further. The cell has 160 sites, on r²SCAN's lattice from our DFT code, with the Γ point alone, a cutoff of 400 eV and the PAW files Al_GW, N and Si_GW. The starting structure and the spin came from an earlier search over sites, shapes and spins, in r²SCAN and HSE06 in our DFT code. HSE06 relaxed it at that spin, aiming at forces under 0.05 eV/Å. Each method was then made self-consistent at that one structure and spin, from HSE06's orbitals. To show the one k-point's error, which is probably smaller in the hybrids, PBEsol was also run on a 2×2×2 Monkhorst–Pack mesh. The contact term includes VASP's perturbative term for the core's polarisation at N, which VASP finds with a GGA's potential in every method. It leaves out the frozen core's polarisation at Al and Si. No zero-field splitting is given, since this method can't give one for spins on heavier atoms or on separate anions. The calculation is scalar-relativistic, with no spin–orbit coupling, and so has no g shift and no orbital term. It has no vibrations either. Nuclear spins, moments and abundances are from EasySpin's table, after Stone (IAEA INDC(NDS)-0658 and 0650).", "lab_check": "For nuclei other than transition-metal guests' own, the method passed its check against 73 measured couplings of 45 centres: HSE06's median error in a coupling's size was 7%, with 65 within 30%. DD-PBE0's was 7%, r²SCAN's 10% and PBEsol's 19%. HSE06's median error in 16 measured quadrupole couplings' sizes was 8%, and 58 of 71 centres had the point group of their source's model. Signs weren't checked, and many of the measured values were read from abstracts or from others' tables. Another 8 measured centres have no finished calculation.", "known_error": "In tests in HSE06 on a few centres, the largest coupling of the atom with the most spin changed by up to 7% in a cell twice as large (5 centres, in SiC, AlN, Si₃N₄ and HfO₂), by up to 3% with a higher cutoff and finer grids (9 centres), and by under 1% when relaxed further (10). In the first two of those tests, weaker couplings changed by up to 11% and 6%. All of those were at the Γ point. For five more centres in smaller cells of InGaZnO₄, In₂O₃ and ZnO, three of them at a mean-value point, the higher cutoff and finer grids changed none by over 4%. In narrower gaps the spin reaches further, and the errors are larger: for Se⁺ in Si, in PBEsol, 512 sites on a mesh changed the nearest Si's coupling by about 20%, and a weaker one by over a factor of two. Each PAW file was tested on a few small radicals or free ions, against all-electron X2C in PySCF in the same functional, with the coupling's operator by our own code. Each isotope below has VASP's error in a for the worst test with s-like spin, and for the worst with pure p or d spin, whose a comes from polarisation alone, where there was such a test. Those errors are percentages of the all-electron HSE06 value, and a positive one lies on the side away from zero. With p or d spin, much of r²SCAN's and PBEsol's difference from HSE06 in a is this error in the core's treatment, so b and the atoms' spins compare the functionals more fairly. The field gradients weren't tested in that way. Quadrupole couplings of B, Zn, Ga, Ge and In may be somewhat off. Searching 61 defects again, with three times the random moves, found a lower state at 7 of their 183 stable charges (4%).", "definitions": "Couplings are for H = S·A·I, with the state's whole spin S, and include the sign of the isotope's magnetic moment. The isotropic part a is the contact term. The axial part b is half of the dipolar principal value of largest size, so an axial tensor has a + 2b along its axis and a − b across it. At g = 2, 28.0 MHz splits a line by 1 mT. Vzz is the electric field gradient's principal value of largest size, and η is |Vxx − Vyy|/|Vzz|. In the methods other than HSE06, b and Vzz are from the principal values whose axes lie nearest to HSE06's. An atom's spin is the net spin, in electrons, of all the space that is nearer to it than to any other atom, so a vacancy's is shared among its neighbours. The parts by angular momentum are those within its PAW sphere, which misses much of a diffuse orbital and can take in some of a neighbour's. Places are in Å from the defect's middle. They and the axes are in the Cartesian frame of the primitive cell below. A small v is a vacancy.", "notes": ["The quadrupole coupling of Al may be somewhat too small, through its PAW file."], "structure_in_HSE06": {"in_words": "One Si lies on a 4-fold site of Al, with 4 N at 1.69 to 1.80 Å. A 4-fold site of Al is empty, 3.11 Å from the Si.", "atoms_as_element_x_y_z_spin": ["Si -1.55 -0.02 0.00 0.00", "N -0.26 -0.92 -0.61 0.01", "N -1.57 0.02 1.79 0.00", "N -1.57 1.69 -0.56 0.00", "N -3.07 -0.81 -0.55 0.00", "N 1.58 0.03 2.07 0.15", "N 1.57 2.04 -0.66 0.80", "N 3.32 -1.00 -0.66 0.81"]}, "spin_on_all_atoms_by_element": {"HSE06": {"Al": 0.01, "N": 1.99, "Si": 0.0}, "DD-PBE0": {"Al": 0.02, "N": 1.99, "Si": 0.0}, "r²SCAN": {"Al": 0.01, "N": 1.99, "Si": 0.0}, "PBEsol": {"Al": 0.05, "N": 1.95, "Si": 0.0}, "PBEsol on the mesh": {"Al": 0.05, "N": 1.95, "Si": 0.0}}, "isotopes": {"²⁹Si": {"I": "1/2", "γ/2π_MHz/T": -8.465, "natural_abundance_percent": 4.6832, "tests_on_radicals": {"with s-like spin": {"all_electron_a_in_HSE06_MHz": -416, "VASP's_error_percent": {"HSE06": 1, "r²SCAN": -5, "PBEsol": 2}}, "with pure p spin": {"all_electron_a_in_HSE06_MHz": -145, "VASP's_error_percent": {"HSE06": 3, "r²SCAN": -15, "PBEsol": 8}}, "VASP's_error_in_b_in_HSE06_percent": -1}}, "¹⁴N": {"I": "1", "γ/2π_MHz/T": 3.078, "Q_barn": 0.02044, "natural_abundance_percent": 99.632, "tests_on_radicals": {"with s-like spin": {"all_electron_a_in_HSE06_MHz": 127, "VASP's_error_percent": {"HSE06": 2, "r²SCAN": 13, "PBEsol": 5}}, "with pure p spin": {"all_electron_a_in_HSE06_MHz": 26.2, "VASP's_error_percent": {"HSE06": 6, "r²SCAN": 67, "PBEsol": 22}}, "VASP's_error_in_b_in_HSE06_percent": 3}}, "²⁷Al": {"I": "5/2", "γ/2π_MHz/T": 11.103, "Q_barn": 0.1466, "natural_abundance_percent": 100.0, "tests_on_radicals": {"with s-like spin": {"all_electron_a_in_HSE06_MHz": 640, "VASP's_error_percent": {"HSE06": -1, "r²SCAN": -5, "PBEsol": 0}}, "with pure p spin": {"all_electron_a_in_HSE06_MHz": -118, "VASP's_error_percent": {"HSE06": 4, "r²SCAN": 11, "PBEsol": -4}}, "VASP's_error_in_b_in_HSE06_percent": 0}}}, "about_the_shells": "No symmetry was imposed on the runs. The approximate point group has those of the crystal's operations that keep the nearby atoms within 0.07 Å (0.2 Å in a flexible network, if its bonds match), and the main spins and their couplings within 15%, in HSE06 or on a mesh if one was run. Spins and tensors are averaged over it, since the supercell and its k-point often have less symmetry than the defect. Where they split like nuclei by more than that, the group found is too low. A shell is the nuclei of one element that lie about as far from the defect's middle and whose principal values match within about 5% of the largest, by symmetry or by chance. Its values are their mean, and its place, neighbours and axis are those of one of them. Only the defect's own atoms, those with the most spin and the most strongly coupled are given, and none that lies nearly as close to the defect's image in the next cell. The values are for one frozen structure, whose spin can be gathered on fewer atoms than ESR finds. A real centre that hops or tunnels between like distortions shows their average, and one on another of the host's sites may differ.", "approximate_point_group": "C1", "shells": [{"nucleus": "²⁹Si", "count": 1, "role": "the defect's own", "place_Å": "-1.55 -0.02 0.00", "from_the_nearest_atom_with_the_most_spin_Å": 5.01, "neighbours": "4 N at 1.69 to 1.80 Å", "spin_on_each_atom": {"HSE06": 0.0, "DD-PBE0": 0.0, "r²SCAN": 0.0, "PBEsol": 0.001, "PBEsol on the mesh": 0.0}, "isotropic_a_MHz": {"HSE06": 0.69, "DD-PBE0": 0.7, "r²SCAN": 0.62, "PBEsol": 0.61, "PBEsol on the mesh": 0.1}, "axial_b_MHz": {"HSE06": -0.2, "DD-PBE0": -0.2, "r²SCAN": -0.2, "PBEsol": -0.21, "PBEsol on the mesh": -0.18}, "principal_values_in_HSE06_MHz": [0.93, 0.84, 0.29], "axis_of_b_in_HSE06": "0.98 0.14 -0.11"}, {"nucleus": "¹⁴N", "count": 1, "place_Å": "1.57 2.04 -0.66", "from_the_nearest_atom_with_the_most_spin_Å": 3.51, "neighbours": "3 Al at 1.86 to 1.89 Å", "spin_on_each_atom": {"HSE06": 0.804, "DD-PBE0": 0.8, "r²SCAN": 0.754, "PBEsol": 0.65, "PBEsol on the mesh": 0.655}, "spin_in_its_sphere_in_HSE06": {"s": 0.021, "p": 0.505}, "isotropic_a_MHz": {"HSE06": 14.9, "DD-PBE0": 14.7, "r²SCAN": 25.0, "PBEsol": 10.3, "PBEsol on the mesh": 10.4}, "core's_part_of_a_in_HSE06_MHz": -18.1, "axial_b_MHz": {"HSE06": 18.2, "DD-PBE0": 18.2, "r²SCAN": 17.4, "PBEsol": 14.6, "PBEsol on the mesh": 14.7}, "principal_values_in_HSE06_MHz": [51.4, -3.33, -3.18], "axis_of_b_in_HSE06": "-0.01 0.94 -0.35", "quadrupole_coupling_eQVzz/h_MHz": {"HSE06": 5.33, "DD-PBE0": 5.32, "r²SCAN": 4.97, "PBEsol": 4.14, "PBEsol on the mesh": 4.16}, "η_in_HSE06": 0.02}, {"nucleus": "¹⁴N", "count": 1, "role": "the one with the most spin in HSE06", "place_Å": "3.32 -0.99 -0.66", "neighbours": "3 Al at 1.87 to 1.89 Å", "spin_on_each_atom": {"HSE06": 0.809, "DD-PBE0": 0.806, "r²SCAN": 0.762, "PBEsol": 0.664, "PBEsol on the mesh": 0.651}, "spin_in_its_sphere_in_HSE06": {"s": 0.02, "p": 0.507}, "isotropic_a_MHz": {"HSE06": 14.7, "DD-PBE0": 14.5, "r²SCAN": 24.9, "PBEsol": 10.2, "PBEsol on the mesh": 9.9}, "core's_part_of_a_in_HSE06_MHz": -18.1, "axial_b_MHz": {"HSE06": 18.3, "DD-PBE0": 18.2, "r²SCAN": 17.5, "PBEsol": 14.8, "PBEsol on the mesh": 14.5}, "principal_values_in_HSE06_MHz": [51.2, -3.7, -3.5], "axis_of_b_in_HSE06": "0.81 -0.47 -0.35", "quadrupole_coupling_eQVzz/h_MHz": {"HSE06": 5.39, "DD-PBE0": 5.38, "r²SCAN": 5.05, "PBEsol": 4.26, "PBEsol on the mesh": 4.16}, "η_in_HSE06": 0.03}, {"nucleus": "²⁷Al", "count": 1, "place_Å": "-0.03 2.68 0.04", "from_the_nearest_atom_with_the_most_spin_Å": 5.03, "neighbours": "4 N at 1.86 to 1.92 Å", "spin_on_each_atom": {"HSE06": 0.0, "DD-PBE0": 0.0, "r²SCAN": -0.002, "PBEsol": 0.002, "PBEsol on the mesh": 0.002}, "spin_in_its_sphere_in_HSE06": {"s": -0.003, "p": -0.005, "d": 0.004}, "isotropic_a_MHz": {"HSE06": -15.0, "DD-PBE0": -14.9, "r²SCAN": -14.8, "PBEsol": -11.7, "PBEsol on the mesh": -11.5}, "axial_b_MHz": {"HSE06": 0.63, "DD-PBE0": 0.63, "r²SCAN": 0.51, "PBEsol": 0.56, "PBEsol on the mesh": 0.56}, "principal_values_in_HSE06_MHz": [-15.7, -15.5, -13.7], "axis_of_b_in_HSE06": "0.89 -0.08 -0.44", "quadrupole_coupling_eQVzz/h_MHz": {"HSE06": -3.77, "DD-PBE0": -3.78, "r²SCAN": -3.79, "PBEsol": -4.11, "PBEsol on the mesh": -4.06}, "η_in_HSE06": 0.06}, {"nucleus": "²⁷Al", "count": 1, "place_Å": "4.70 0.05 0.04", "from_the_nearest_atom_with_the_most_spin_Å": 1.87, "neighbours": "4 N at 1.87 to 1.90 Å", "spin_on_each_atom": {"HSE06": 0.0, "DD-PBE0": 0.0, "r²SCAN": -0.002, "PBEsol": 0.001, "PBEsol on the mesh": 0.001}, "spin_in_its_sphere_in_HSE06": {"s": -0.003, "p": -0.005, "d": 0.004}, "isotropic_a_MHz": {"HSE06": -14.2, "DD-PBE0": -14.2, "r²SCAN": -14.3, "PBEsol": -11.6, "PBEsol on the mesh": -11.3}, "axial_b_MHz": {"HSE06": 0.51, "DD-PBE0": 0.51, "r²SCAN": 0.38, "PBEsol": 0.4, "PBEsol on the mesh": 0.38}, "principal_values_in_HSE06_MHz": [-14.9, -14.6, -13.2], "axis_of_b_in_HSE06": "0.55 0.67 0.50", "quadrupole_coupling_eQVzz/h_MHz": {"HSE06": 3.06, "DD-PBE0": 3.07, "r²SCAN": 2.93, "PBEsol": 3.03, "PBEsol on the mesh": 3.04}, "η_in_HSE06": 0.65}, {"nucleus": "²⁷Al", "count": 2, "place_Å": "3.15 2.73 0.04", "from_the_nearest_atom_with_the_most_spin_Å": 3.79, "neighbours": "4 N at 1.87 to 1.89 Å", "spin_on_each_atom": {"HSE06": 0.0, "DD-PBE0": 0.0, "r²SCAN": -0.002, "PBEsol": 0.001, "PBEsol on the mesh": 0.002}, "spin_in_its_sphere_in_HSE06": {"s": -0.003, "p": -0.005, "d": 0.004}, "isotropic_a_MHz": {"HSE06": -14.0, "DD-PBE0": -13.9, "r²SCAN": -13.9, "PBEsol": -11.2, "PBEsol on the mesh": -10.8}, "axial_b_MHz": {"HSE06": 0.55, "DD-PBE0": 0.55, "r²SCAN": 0.43, "PBEsol": 0.46, "PBEsol on the mesh": 0.46}, "principal_values_in_HSE06_MHz": [-14.6, -14.4, -12.8], "axis_of_b_in_HSE06": "0.86 0.16 0.49", "quadrupole_coupling_eQVzz/h_MHz": {"HSE06": 3.11, "DD-PBE0": 3.1, "r²SCAN": 2.92, "PBEsol": 2.97, "PBEsol on the mesh": 2.92}, "η_in_HSE06": 0.66}, {"nucleus": "¹⁴N", "count": 1, "place_Å": "1.58 0.03 2.07", "from_the_nearest_atom_with_the_most_spin_Å": 3.4, "neighbours": "3 Al at 1.81 to 1.82 Å", "spin_on_each_atom": {"HSE06": 0.149, "DD-PBE0": 0.152, "r²SCAN": 0.214, "PBEsol": 0.291, "PBEsol on the mesh": 0.302}, "spin_in_its_sphere_in_HSE06": {"s": 0.006, "p": 0.104}, "isotropic_a_MHz": {"HSE06": 6.52, "DD-PBE0": 6.4, "r²SCAN": 9.83, "PBEsol": 6.96, "PBEsol on the mesh": 7.58}, "core's_part_of_a_in_HSE06_MHz": -3.73, "axial_b_MHz": {"HSE06": 3.63, "DD-PBE0": 3.69, "r²SCAN": 5.08, "PBEsol": 6.51, "PBEsol on the mesh": 6.78}, "principal_values_in_HSE06_MHz": [13.8, 3.11, 2.67], "axis_of_b_in_HSE06": "-0.12 -0.08 0.99", "quadrupole_coupling_eQVzz/h_MHz": {"HSE06": 0.66, "DD-PBE0": 0.68, "r²SCAN": 1.15, "PBEsol": 1.72, "PBEsol on the mesh": 1.79}, "η_in_HSE06": 0.21}, {"nucleus": "²⁷Al", "count": 1, "place_Å": "3.10 -0.88 -2.53", "from_the_nearest_atom_with_the_most_spin_Å": 1.89, "neighbours": "4 N at 1.87 to 1.89 Å", "spin_on_each_atom": {"HSE06": 0.004, "DD-PBE0": 0.004, "r²SCAN": 0.001, "PBEsol": 0.005, "PBEsol on the mesh": 0.005}, "spin_in_its_sphere_in_HSE06": {"s": -0.003, "p": -0.004, "d": 0.005}, "isotropic_a_MHz": {"HSE06": -12.5, "DD-PBE0": -12.5, "r²SCAN": -12.6, "PBEsol": -10.1, "PBEsol on the mesh": -9.71}, "axial_b_MHz": {"HSE06": 0.74, "DD-PBE0": 0.73, "r²SCAN": 0.62, "PBEsol": 0.61, "PBEsol on the mesh": 0.62}, "principal_values_in_HSE06_MHz": [-13.4, -13.1, -11.1], "axis_of_b_in_HSE06": "0.43 -0.24 0.87", "quadrupole_coupling_eQVzz/h_MHz": {"HSE06": 3.8, "DD-PBE0": 3.8, "r²SCAN": 3.48, "PBEsol": 3.25, "PBEsol on the mesh": 3.2}, "η_in_HSE06": 0.71}], "agreement_between_methods": {"about": "Each is against HSE06. The overlap is 1 − Σ|s − s′|/Σ(|s| + |s′|) over all atoms, and is 1 where their spins are the same. The counts and the mean are over the shells above that have a principal value of 5 MHz or more in HSE06, and the mean is of the changes' sizes, in the principal value whose axis lies nearest to that of HSE06's largest. DD-PBE0 has nearly HSE06's share of exact exchange in this host, so their agreement is little test.", "DD-PBE0": {"overlap_of_the_atoms'_spins": 1.0, "shells_with_the_same_sign_of_a": "7 of 7", "same_strongest_shell": true, "mean_change_in_the_largest_principal_value_percent": 1}, "r²SCAN": {"overlap_of_the_atoms'_spins": 0.95, "shells_with_the_same_sign_of_a": "7 of 7", "same_strongest_shell": false, "mean_change_in_the_largest_principal_value_percent": 12}, "PBEsol": {"overlap_of_the_atoms'_spins": 0.85, "shells_with_the_same_sign_of_a": "7 of 7", "same_strongest_shell": false, "mean_change_in_the_largest_principal_value_percent": 24}}, "host_crystal": {"space_group": "P6_3mc", "primitive_cell_Å": ["3.1071 0.0000 0.0000", "-1.5536 2.6908 0.0000", "0.0000 0.0000 4.9789"], "supercell_matrix": [[-4, 0, 0], [1, -2, 2], [2, 5, 0]], "nearest_image_Å": 12.4}, "run_times": ["a rough start in PBEsol or PBEsol+U, an HSE06 relaxation, and the couplings in HSE06 and then in the three other methods, and in PBEsol on a mesh, in VASP (159 atoms): 3,444 s on 16 vCPUs (AMD EPYC)."]}